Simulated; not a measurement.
{"formula": "LaAuSnTe3", "space_group": "P2_1/m", "property": "spin–orbit splittings at the band edges", "method": {"name": "r²SCAN with spin–orbit coupling", "program": "dft", "known_error": "In our tests on 11 semiconductors with no atom heavier than tellurium, r²SCAN's split-off energies were typically 5% under the measured ones (in Carrier and Wei, arXiv:cond-mat/0403409), while its gaps are usually too narrow, and its spin splittings have had only one test against measurement (Sakano et al., arXiv:1205.3005)."}, "notes": ["The bands, and so the gap, were made self-consistent with spin–orbit coupling, with no atom moved.", "The crystal has an inversion, which with time reversal keeps every level twofold, so no band's spins are split.", "Coordinates of k are in the reciprocal axes of the conventional cell.", "The remaining notes are on the crystal's structure and ground state.", "Without spin–orbit coupling, a narrow gap in r²SCAN+rVV10 of a compound of Sb, Te, Hg or Tl can be too wide as well as too narrow."], "values": {"r²SCAN_gap_without_the_coupling_eV": 0.59, "r²SCAN_gap_with_the_coupling_eV": 0.57, "valence_top_at": "zone-boundary point k = (0.5, 0, −0.5)", "conduction_bottom_at": "Γ", "valence_spin_splitting_meV": 0, "valence_spin_splitting_coefficient_α_eV_Å": 0, "conduction_spin_splitting_meV": 0, "conduction_spin_splitting_coefficient_α_eV_Å": 0}, "structure": {"cell": {"a": 8.996, "b": 4.339, "c": 9.741, "beta": 100.43}, "sites": [["La", "2e", 0.1671, 0.25, 0.2524], ["Au", "2e", 0.0772, 0.25, 0.5771], ["Sn", "2e", 0.6574, 0.25, 0.1518], ["Te", "2e", 0.0938, 0.25, 0.87], ["Te", "2e", 0.5923, 0.25, 0.8351], ["Te", "2e", 0.7438, 0.25, 0.491]], "relaxed_in": "r²SCAN+rVV10", "starting_structure": "a calculated one from the Alexandria database"}, "ground_state": {"method": "r²SCAN+rVV10", "program": "dft", "energy_above_hull_meV_per_atom": 86, "magnetic_order": "none"}, "notes_on_the_results": {"notes": ["Without the coupling, neither edge is a threefold level that lies clear of the other bands, so no split-off energy is given."]}, "run_times": {"this_property": ["r²SCAN single point, 2 runs (12 atoms): 14 s (24 k-points) and 39 s (100 k-points) on 4 vCPUs (AMD EPYC).", "r²SCAN single point with band energies (12 atoms, 72 k-points, bands at 125 k-points): 21 s on 16 vCPUs (AMD EPYC).", "r²SCAN single point with band energies (12 atoms, 72 k-points, bands at 22 k-points): 25 s on 4 vCPUs (AMD EPYC).", "r²SCAN+SOC single point with band energies (12 atoms, 36 k-points, with a search for the band edges over many further k-points): 22 s on 16 vCPUs (AMD EPYC).", "Together these used 17 vCPU-minutes."]}}